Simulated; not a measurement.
{"formula": "Ag2CdSiSe2S2", "space_group": "Fmm2", "property": "spin–orbit splittings at the band edges", "method": {"name": "r²SCAN with spin–orbit coupling", "program": "dft", "known_error": "In our tests on 11 semiconductors with no atom heavier than tellurium, r²SCAN's split-off energies were typically 5% under the measured ones (in Carrier and Wei, arXiv:cond-mat/0403409), while its gaps are usually too narrow, and its spin splittings have had only one test against measurement (Sakano et al., arXiv:1205.3005)."}, "notes": ["The bands, and so the gap, were made self-consistent with spin–orbit coupling, with no atom moved.", "Coordinates of k are in the reciprocal axes of the conventional cell.", "The remaining notes are on the crystal's structure and ground state.", "r²SCAN puts Cu's and Ag's filled d levels too high, so such a compound's gap is typically 0.6 to 1.1 eV too narrow, and can close."], "values": {"r²SCAN_gap_without_the_coupling_eV": 0.95, "r²SCAN_gap_with_the_coupling_eV": 0.95, "valence_top_at": "zone-boundary point k = (1, 0, 0)", "conduction_bottom_at": "Γ", "valence_spin_splitting_meV": 0, "valence_spin_splitting_coefficient_α_eV_Å": 0.06, "conduction_spin_splitting_meV": 0, "conduction_spin_splitting_coefficient_α_eV_Å": 0.18}, "structure": {"cell": {"a": 7.944, "b": 8.165, "c": 11.811}, "sites": [["Ag", "8b", 0.25, 0.25, 0], ["Cd", "4a", 0, 0, 0.2357], ["Si", "4a", 0, 0, 0.7329], ["Se", "8c", 0, 0.2212, 0.8516], ["S", "8d", 0.2168, 0, 0.6246]], "relaxed_in": "r²SCAN", "starting_structure": "a calculated one from the Open Quantum Materials Database"}, "ground_state": {"method": "r²SCAN", "program": "dft", "energy_above_hull_meV_per_atom": 38, "magnetic_order": "none"}, "notes_on_the_results": {"notes": ["Without the coupling, neither edge is a threefold level that lies clear of the other bands, so no split-off energy is given.", "Spins at the valence edge: the band's two branches lie within 1 meV of each other. Near the zone-boundary point k = (1, 0, 0) they part by 2αk, with a linear coefficient α of 0.06 eV Å along [1 0 0] and next to nothing across it. The spins keep mostly to one axis, along [0 1 0]. Their component along it makes up 100% of their squared length, with each direction of k weighted by its splitting squared. By the same measure, Rashba's pattern makes up 51%.", "Spins at the conduction edge: the band's two branches lie within 1 meV of each other. Near Γ they part by 2αk, with a linear coefficient α of 0.18 eV Å along [0 1 0] and next to nothing across it. The spins keep mostly to one axis, along [1 0 0]. Their component along it makes up 95% of their squared length, with each direction of k weighted by its splitting squared. By the same measure, Rashba's pattern makes up 72%."]}, "run_times": {"this_property": ["r²SCAN+SOC single point with band energies (8 atoms, 75 k-points, with a search for the band edges over many further k-points): 31 s on 16 vCPUs (AMD EPYC)."]}}